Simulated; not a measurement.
{"formula": "Rb2CuCl3", "space_group": "Pnma", "property": "spin–orbit splittings at the band edges", "method": {"name": "r²SCAN with spin–orbit coupling", "program": "dft", "known_error": "In our tests on 11 semiconductors with no atom heavier than tellurium, r²SCAN's split-off energies were typically 5% under the measured ones (in Carrier and Wei, arXiv:cond-mat/0403409), while its gaps are usually too narrow, and its spin splittings have had only one test against measurement (Sakano et al., arXiv:1205.3005)."}, "notes": ["The bands, and so the gap, were made self-consistent with spin–orbit coupling, with no atom moved.", "The crystal has an inversion, which with time reversal keeps every level twofold, so no band's spins are split.", "The remaining notes are on the crystal's structure and ground state.", "r²SCAN binds monovalent Cu in halides too weakly against divalent Cu and the metal, by 0.3 to 0.5 eV for each Cu atom in our tests against measurement. So it makes the real CuCl, CuBr and CuI unstable, and halides with less Cu too stable.", "r²SCAN+rVV10 puts Cu's and Ag's filled d levels too high, so such a compound's gap is typically 1 to 2 eV too narrow, and can close."], "structure": {"cell": {"a": 12.412, "b": 4.136, "c": 12.903}, "sites": [["Rb", "4c", 0.0141, 0.25, 0.1727], ["Rb", "4c", 0.1718, 0.25, 0.5273], ["Cu", "4c", 0.2559, 0.25, 0.8088], ["Cl", "4c", 0.1401, 0.25, 0.9501], ["Cl", "4c", 0.274, 0.25, 0.2223], ["Cl", "4c", 0.4353, 0.25, 0.8607]], "relaxed_in": "r²SCAN+rVV10", "starting_structure": "a calculated one from the Materials Project"}, "values": {"r²SCAN_gap_without_the_coupling_eV": 2.54, "r²SCAN_gap_with_the_coupling_eV": 2.5, "valence_top_at": "Γ", "conduction_bottom_at": "Γ", "valence_spin_splitting_meV": 0, "valence_spin_splitting_coefficient_α_eV_Å": 0, "conduction_spin_splitting_meV": 0, "conduction_spin_splitting_coefficient_α_eV_Å": 0}, "ground_state": {"method": "r²SCAN+rVV10", "program": "dft", "energy_above_hull_meV_per_atom": 5, "magnetic_order": "none"}, "notes_on_the_results": {"notes": ["Without the coupling, neither edge is a threefold level that lies clear of the other bands, so no split-off energy is given."]}, "run_times": {"this_property": ["r²SCAN single point (24 atoms, 20 k-points): 19 s on 4 vCPUs (AMD EPYC).", "r²SCAN single point (24 atoms, 81 k-points): 14 s on 16 vCPUs (AMD EPYC).", "r²SCAN single point with band energies (24 atoms, 20 k-points, bands at 54 k-points): 26 s on 16 vCPUs (AMD EPYC).", "r²SCAN single point with band energies (24 atoms, 20 k-points, bands at 4 k-points): 21 s on 4 vCPUs (AMD EPYC).", "r²SCAN+SOC single point with band energies (24 atoms, 20 k-points, with a search for the band edges over many further k-points): 31 s on 16 vCPUs (AMD EPYC).", "Together these used 22 vCPU-minutes."]}}